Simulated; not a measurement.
{"series": "SiH4* → SiH3* + H* on CoSi(100)", "what_changes": "the layer that covers the face", "about": "These values are gathered from the members' own records, and the series may have further members that aren't given here. A pair of members is compared in the methods that have both. The methods disagree on it if two put it in opposite orders, each by more than any stated margin, and it's otherwise too close to tell if one is within that margin. Signs are counted likewise. A percentage is null where the mean size is within the margin. Agreement between methods doesn't show that they're right.", "quantities": [{"quantity": "the top above the free molecule, in eV", "methods_and_checks": ["Plane-wave PAW DFT. rev-vdW-DF2 made the structures and vibrations, from starts that learned potentials proposed, and r²SCAN+rVV10, optB88-vdW and RPBE are single points on those structures. optB88-vdW is close kin to rev-vdW-DF2, so their agreement shows little. RPBE has no dispersion, so it binds large fragments too weakly, to the slab and to each other. A star marks what is adsorbed. Energies are electronic, with no zero-point energy unless they say so. PET-MAD ran with D3 dispersion. A covered cell keeps its whole layer, and no barrier to getting through that is counted. Against 15 barriers of small molecules on Ru, Rh, Ir and NiAl, derived from measurements (three are those of functionals that match molecular beams, one of them RPBE), the mean absolute error was 0.41 eV (46% of the mean size) in rev-vdW-DF2, 0.50 (55%) in r²SCAN+rVV10, 0.35 (39%) in optB88-vdW and 0.16 (18%) in RPBE. On average rev-vdW-DF2 put the 7 from the gas 0.56 eV (77%) too low, the 5 splittings on the surface 0.29 eV (31%) too low and the 3 recombinations 0.28 eV (22%) too high. In rev-vdW-DF2, 29 differences between them of over 0.2 eV (0.87 on average) were 58% off, and 86% had the right sign. So rev-vdW-DF2 missed our pass mark (0.2 eV and 25%, with differences under 50% off and 85% right in sign). RPBE met it. Trends between faces are barely tested. No measured case had a halogen, a precursor or a large ligand, or was on Mo or a silicide. That check is of clean faces. Among spectators only two values were checked, water's binding among O on Ru and CO's barrier to burning among O on Rh (with 0.44 of a layer, against the measured 0.5), and the mean absolute error was 0.18 eV (20% of the mean size) in rev-vdW-DF2, 0.33 (37%) in r²SCAN+rVV10, 0.18 (21%) in optB88-vdW and 0.27 (30%) in RPBE. These are too few for a pass."], "members": [{"member": "none", "note": "The saddle's mode hardly changes the reacting Si–H distance, so it's mainly another motion, such as a turn, a slide or an approach to the slab.", "rev-vdW-DF2": -0.98, "r²SCAN+rVV10": -1.15, "optB88-vdW": -0.89, "RPBE": -0.4}, {"member": "iPr-dad*, 1 in the cell, or 0.6 a nm² (iPr-dad is 1,4-diisopropyl-1,4-diazabutadiene, C8H16N2)", "note": "The saddle's mode hardly changes the reacting Si–H distance, so it's mainly another motion, such as a turn, a slide or an approach to the slab. Its own record lists doubts.", "rev-vdW-DF2": -1.1, "r²SCAN+rVV10": -1.28, "optB88-vdW": -1.01, "RPBE": -0.41}, {"member": "iPr-amd*, 2 in the cell, or 1.3 a nm² (iPr-amd is N,N'-diisopropylacetamidinate, C8H17N2)", "note": "The saddle's mode hardly changes the reacting Si–H distance, so it's mainly another motion, such as a turn, a slide or an approach to the slab. Its own record lists doubts.", "rev-vdW-DF2": -1.09, "r²SCAN+rVV10": -1.28, "optB88-vdW": -1.01, "RPBE": -0.24}, {"member": "(Cp)*, 3 in the cell, or 1.9 a nm² (Cp is cyclopentadienyl, C5H5)", "rev-vdW-DF2": -1.0, "r²SCAN+rVV10": -1.14, "optB88-vdW": -0.93, "RPBE": -0.38}, {"member": "(EtCp)*, 3 in the cell, or 1.9 a nm² (EtCp is ethylcyclopentadienyl, C7H9)", "note": "The saddle's mode hardly changes the reacting Si–H distance, so it's mainly another motion, such as a turn, a slide or an approach to the slab. Its own record lists doubts.", "rev-vdW-DF2": -1.11, "r²SCAN+rVV10": -1.25, "optB88-vdW": -1.06, "RPBE": -0.42}, {"member": "acac*, 4 in the cell, or 2.6 a nm² (acac is acetylacetonate, C5H7O2)", "note": "Its own record lists doubts.", "rev-vdW-DF2": -0.32, "r²SCAN+rVV10": -0.46, "optB88-vdW": -0.38, "RPBE": 0.29}, {"member": "Me-amd*, 5 in the cell, or 3.2 a nm² (Me-amd is N,N'-dimethylacetamidinate, C4H9N2)", "note": "Its own record lists doubts. ", "rev-vdW-DF2": -0.55, "r²SCAN+rVV10": -0.75, "optB88-vdW": -0.47, "RPBE": 0.71}, {"member": "CH2CHCH2*, 4 in the cell, or 3.4 a nm²", "note": "Its own record lists doubts. ", "rev-vdW-DF2": -0.63, "r²SCAN+rVV10": -0.86, "optB88-vdW": -0.53, "RPBE": 0.36}, {"member": "CO*, 4 in the cell, or 3.4 a nm²", "note": "Its own record lists doubts.", "rev-vdW-DF2": -1.02, "r²SCAN+rVV10": -1.24, "optB88-vdW": -0.89, "RPBE": -0.38}, {"member": "PF3*, 5 in the cell, or 4.3 a nm²", "note": "Its own record lists doubts.", "rev-vdW-DF2": -0.91, "r²SCAN+rVV10": -1.1, "optB88-vdW": -0.86, "RPBE": -0.02}, {"member": "Cl*, 10 in the cell, or 8.5 a nm²", "note": "Its own record lists doubts.", "rev-vdW-DF2": 0.64, "r²SCAN+rVV10": 0.59, "optB88-vdW": 0.8, "RPBE": 1.76}, {"member": "Si*, 16 in the cell, or 13.7 a nm²", "note": "Its own record lists doubts.", "rev-vdW-DF2": 0.41, "r²SCAN+rVV10": 0.38, "optB88-vdW": 0.46, "RPBE": 1.03}, {"member": "Co*, 24 in the cell, or 20.5 a nm²", "note": "Its own record lists doubts.", "rev-vdW-DF2": -1.69, "optB88-vdW": -1.59, "RPBE": -1.0}]}]}